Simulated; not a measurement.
{"series": "Dopants on 6.25% of the As sites of GaAlAs₂ (1.4×10²¹ cm⁻³)", "what_changes": "the dopant", "about": "These values are gathered from the members' own records, and the series may have further members that aren't given here. A pair of members is compared in the methods that have both. The methods disagree on it if two put it in opposite orders, each by more than any stated margin, and it's otherwise too close to tell if one is within that margin. Signs are counted likewise. A percentage is null where the mean size is within the margin. Agreement between methods doesn't show that they're right.", "quantities": [{"quantity": "free electrons for each dopant, with holes negative", "methods_and_checks": ["Plane-wave PAW calculations in VASP 6.6.1 (our patched build) of ordered supercells with the undoped lattice, on r²SCAN's structures (with rVV10 in a layered host), with no spin–orbit coupling. Our own script unfolds their bands onto the host's."], "members": [{"member": "C", "HSE06": -1.0, "r²SCAN": -1.0, "TASK": -1.0, "LAK": -1.0}, {"member": "O", "note": "Another site or form lies close, and the other methods might prefer it. In HSE06, r²SCAN, TASK and LAK it has a moment. In HSE06, r²SCAN, TASK and LAK a band edge isn't well defined.", "HSE06": 0.0, "r²SCAN": 0.0, "TASK": 0.0, "LAK": 0.0}, {"member": "Si", "HSE06": -1.0, "r²SCAN": -1.0, "TASK": -1.0, "LAK": -1.0}, {"member": "S", "HSE06": 1.0, "r²SCAN": 1.0, "TASK": 1.0, "LAK": 1.0}, {"member": "Se", "HSE06": 1.0, "r²SCAN": 1.0, "TASK": 1.0, "LAK": 1.0}, {"member": "Te", "HSE06": 1.0, "r²SCAN": 1.0, "TASK": 1.0, "LAK": 1.0}], "agreement": {"margin": 0.15, "all methods": {"on_each_member's_sign": {"agree": 5, "disagree": 0, "too_close_to_tell": 1}, "on_each_pair's_order": {"agree": 11, "disagree": 0, "too_close_to_tell": 4}}, "r²SCAN against HSE06": {"on_each_member's_sign": {"agree": 5, "disagree": 0, "too_close_to_tell": 1}, "on_each_pair's_order": {"agree": 11, "disagree": 0, "too_close_to_tell": 4}, "mean_difference": 0.0, "mean_absolute_difference_as_percent_of_the_mean_size": 0.0, "mean_absolute_difference_in_changes_between_members_as_percent_of_their_mean_size": 0.0}, "TASK against HSE06": {"on_each_member's_sign": {"agree": 5, "disagree": 0, "too_close_to_tell": 1}, "on_each_pair's_order": {"agree": 11, "disagree": 0, "too_close_to_tell": 4}, "mean_difference": 0.0, "mean_absolute_difference_as_percent_of_the_mean_size": 0.0, "mean_absolute_difference_in_changes_between_members_as_percent_of_their_mean_size": 0.0}, "LAK against HSE06": {"on_each_member's_sign": {"agree": 5, "disagree": 0, "too_close_to_tell": 1}, "on_each_pair's_order": {"agree": 11, "disagree": 0, "too_close_to_tell": 4}, "mean_difference": 0.0, "mean_absolute_difference_as_percent_of_the_mean_size": 0.0, "mean_absolute_difference_in_changes_between_members_as_percent_of_their_mean_size": 0.0}}}, {"quantity": "the change in the gap between the host's band edges, at the undoped lattice, in eV", "methods_and_checks": ["Plane-wave PAW calculations in VASP 6.6.1 (our patched build) of ordered supercells with the undoped lattice, on r²SCAN's structures (with rVV10 in a layered host), with no spin–orbit coupling. Our own script unfolds their bands onto the host's. None of these functionals has the carriers' dynamical screening, which narrows a real doped crystal's gap, and only the hybrid has part of their exchange. The gap's narrowing by carriers missed our check: for Si in β-Ga₂O₃ and Zn in GaAs, HSE06 gave only about 12% of that inferred from measurements, and the meta-GGAs about 5%. For 11 isovalent dopants in tetrahedral hosts and In₂O₃, HSE06's change of gap, with the lattice free, always had the measured sign, and a median error of 0.02 eV, or 18% (15 to 34% in the meta-GGAs). It missed our check on the differences between one host's dopants. The array's shape matters. For 147 dopants in two shapes of cell, scaled to one concentration, r²SCAN's change of gap differed by a median of 0.012 eV (28% of it), and for one in ten by over 0.04 eV, or more than its own size. The edges are the host's own, at Γ and at R, and each is the mean of any states that the dopant splits, at one k-point of the cell. Its own states, a split-off one or another valley may lie further into the gap."], "members": [{"member": "C", "HSE06": -0.094, "r²SCAN": -0.062, "TASK": -0.074, "LAK": -0.079}, {"member": "O", "note": "Another site or form lies close, and the other methods might prefer it. In HSE06, r²SCAN, TASK and LAK it has a moment. In HSE06, r²SCAN, TASK and LAK a band edge isn't well defined."}, {"member": "Si", "HSE06": -0.113, "r²SCAN": -0.088, "TASK": -0.103, "LAK": -0.097}, {"member": "S", "HSE06": -0.021, "r²SCAN": -0.01, "TASK": -0.031, "LAK": -0.019}, {"member": "Se", "HSE06": 0.003, "r²SCAN": 0.014, "TASK": -0.001, "LAK": 0.009}, {"member": "Te", "HSE06": 0.02, "r²SCAN": 0.03, "TASK": 0.007, "LAK": 0.019}], "agreement": {"margin": 0.01, "all methods": {"on_each_member's_sign": {"agree": 2, "disagree": 0, "too_close_to_tell": 3}, "on_each_pair's_order": {"agree": 9, "disagree": 0, "too_close_to_tell": 1}}, "r²SCAN against HSE06": {"on_each_member's_sign": {"agree": 3, "disagree": 0, "too_close_to_tell": 2}, "on_each_pair's_order": {"agree": 10, "disagree": 0}, "mean_difference": 0.0178, "mean_absolute_difference_as_percent_of_the_mean_size": 35.5, "mean_absolute_difference_in_changes_between_members_as_percent_of_their_mean_size": 16.0}, "TASK against HSE06": {"on_each_member's_sign": {"agree": 3, "disagree": 0, "too_close_to_tell": 2}, "on_each_pair's_order": {"agree": 9, "disagree": 0, "too_close_to_tell": 1}, "mean_difference": 0.0006, "mean_absolute_difference_as_percent_of_the_mean_size": 22.7, "mean_absolute_difference_in_changes_between_members_as_percent_of_their_mean_size": 23.7}, "LAK against HSE06": {"on_each_member's_sign": {"agree": 4, "disagree": 0, "too_close_to_tell": 1}, "on_each_pair's_order": {"agree": 9, "disagree": 0, "too_close_to_tell": 1}, "mean_difference": 0.0076, "mean_absolute_difference_as_percent_of_the_mean_size": 15.9, "mean_absolute_difference_in_changes_between_members_as_percent_of_their_mean_size": 12.9}}}, {"quantity": "the change in the gap once the lattice is free, in eV", "methods_and_checks": ["Plane-wave PAW calculations in VASP 6.6.1 (our patched build) of ordered supercells with the undoped lattice, on r²SCAN's structures (with rVV10 in a layered host), with no spin–orbit coupling. Our own script unfolds their bands onto the host's. None of these functionals has the carriers' dynamical screening, which narrows a real doped crystal's gap, and only the hybrid has part of their exchange. The gap's narrowing by carriers missed our check: for Si in β-Ga₂O₃ and Zn in GaAs, HSE06 gave only about 12% of that inferred from measurements, and the meta-GGAs about 5%. For 11 isovalent dopants in tetrahedral hosts and In₂O₃, HSE06's change of gap, with the lattice free, always had the measured sign, and a median error of 0.02 eV, or 18% (15 to 34% in the meta-GGAs). It missed our check on the differences between one host's dopants. The array's shape matters. For 147 dopants in two shapes of cell, scaled to one concentration, r²SCAN's change of gap differed by a median of 0.012 eV (28% of it), and for one in ten by over 0.04 eV, or more than its own size. The edges are the host's own, at Γ and at R, and each is the mean of any states that the dopant splits, at one k-point of the cell. Its own states, a split-off one or another valley may lie further into the gap. To that is added the undoped host's change of gap, in r²SCAN, under the strain that would free the doped cell."], "members": [{"member": "C", "HSE06": 0.027, "r²SCAN": 0.059, "TASK": 0.047, "LAK": 0.042}, {"member": "O", "note": "Another site or form lies close, and the other methods might prefer it. In HSE06, r²SCAN, TASK and LAK it has a moment. In HSE06, r²SCAN, TASK and LAK a band edge isn't well defined."}, {"member": "Si", "HSE06": -0.115, "r²SCAN": -0.09, "TASK": -0.105, "LAK": -0.099}, {"member": "S", "HSE06": -0.019, "r²SCAN": -0.007, "TASK": -0.028, "LAK": -0.016}, {"member": "Se", "HSE06": -0.019, "r²SCAN": -0.009, "TASK": -0.024, "LAK": -0.014}, {"member": "Te", "HSE06": -0.044, "r²SCAN": -0.035, "TASK": -0.057, "LAK": -0.046}], "agreement": {"margin": 0.01, "all methods": {"on_each_member's_sign": {"agree": 3, "disagree": 0, "too_close_to_tell": 2}, "on_each_pair's_order": {"agree": 9, "disagree": 0, "too_close_to_tell": 1}}, "r²SCAN against HSE06": {"on_each_member's_sign": {"agree": 3, "disagree": 0, "too_close_to_tell": 2}, "on_each_pair's_order": {"agree": 9, "disagree": 0, "too_close_to_tell": 1}, "mean_difference": 0.0176, "mean_absolute_difference_as_percent_of_the_mean_size": 39.3, "mean_absolute_difference_in_changes_between_members_as_percent_of_their_mean_size": 19.7}, "TASK against HSE06": {"on_each_member's_sign": {"agree": 5, "disagree": 0}, "on_each_pair's_order": {"agree": 9, "disagree": 0, "too_close_to_tell": 1}, "mean_difference": 0.0006, "mean_absolute_difference_as_percent_of_the_mean_size": 25.4, "mean_absolute_difference_in_changes_between_members_as_percent_of_their_mean_size": 27.5}, "LAK against HSE06": {"on_each_member's_sign": {"agree": 5, "disagree": 0}, "on_each_pair's_order": {"agree": 9, "disagree": 0, "too_close_to_tell": 1}, "mean_difference": 0.0074, "mean_absolute_difference_as_percent_of_the_mean_size": 18.3, "mean_absolute_difference_in_changes_between_members_as_percent_of_their_mean_size": 15.5}}}, {"quantity": "the Fermi level's depth into the valence band, in eV", "methods_and_checks": ["Plane-wave PAW calculations in VASP 6.6.1 (our patched build) of ordered supercells with the undoped lattice, on r²SCAN's structures (with rVV10 in a layered host), with no spin–orbit coupling. Our own script unfolds their bands onto the host's. The rise of the absorption edge, or of the Fermi level over the valence edge, missed our check: for 10 donors in oxides and GaN, HSE06's was always above the measured one, by a median of 0.24 eV, or 82%, and the meta-GGAs' by 0.23 to 0.29 eV. It had the right order in 39 of the 41 pairs of one lab's samples that differ by over 0.05 eV. Between two shapes of cell, for 120 donors and acceptors in r²SCAN, the dopant's effect on the Fermi level differed by a median of 0.006 eV (2% of its depth), and for one in ten by over 0.04 eV (9%). Its effect on the mass differed by under 4% of the mass for nine in ten."], "members": [{"member": "C", "HSE06": 0.264, "r²SCAN": 0.259, "TASK": 0.268, "LAK": 0.258}, {"member": "Si", "HSE06": 0.242, "r²SCAN": 0.234, "TASK": 0.236, "LAK": 0.232}], "agreement": {"margin": 0.03, "all methods": {"on_each_member's_sign": {"agree": 2, "disagree": 0}, "on_each_pair's_order": {"agree": 0, "disagree": 0, "too_close_to_tell": 1}}, "r²SCAN against HSE06": {"on_each_member's_sign": {"agree": 2, "disagree": 0}, "on_each_pair's_order": {"agree": 0, "disagree": 0, "too_close_to_tell": 1}, "mean_difference": -0.0065, "mean_absolute_difference_as_percent_of_the_mean_size": 2.6, "mean_absolute_difference_in_changes_between_members_as_percent_of_their_mean_size": null}, "TASK against HSE06": {"on_each_member's_sign": {"agree": 2, "disagree": 0}, "on_each_pair's_order": {"agree": 0, "disagree": 0, "too_close_to_tell": 1}, "mean_difference": -0.001, "mean_absolute_difference_as_percent_of_the_mean_size": 2.0, "mean_absolute_difference_in_changes_between_members_as_percent_of_their_mean_size": null}, "LAK against HSE06": {"on_each_member's_sign": {"agree": 2, "disagree": 0}, "on_each_pair's_order": {"agree": 0, "disagree": 0, "too_close_to_tell": 1}, "mean_difference": -0.008, "mean_absolute_difference_as_percent_of_the_mean_size": 3.2, "mean_absolute_difference_in_changes_between_members_as_percent_of_their_mean_size": null}}}, {"quantity": "the holes' optical mass, in free electron masses", "methods_and_checks": ["Plane-wave PAW calculations in VASP 6.6.1 (our patched build) of ordered supercells with the undoped lattice, on r²SCAN's structures (with rVV10 in a layered host), with no spin–orbit coupling. Our own script unfolds their bands onto the host's. The masses missed our check against measured plasma energies: for 10 pairs of host and dopant, HSE06's median error was 32%, and the meta-GGAs' 19 to 34%. In HSE06, Mo in In₂O₃ got no mass, and counts as a miss. P in Ge was within 1%, Sn in In₂O₃ about 10% too light, C in GaAs 45% too heavy, and Nb in SrTiO₃ 65% too light. Two labs' masses for Al in ZnO themselves differ by a factor of 1.8. Between two shapes of cell, for 120 donors and acceptors in r²SCAN, the dopant's effect on the Fermi level differed by a median of 0.006 eV (2% of its depth), and for one in ten by over 0.04 eV (9%). Its effect on the mass differed by under 4% of the mass for nine in ten."], "members": [{"member": "C", "HSE06": 0.5, "r²SCAN": 0.523, "TASK": 0.515, "LAK": 0.538}, {"member": "Si", "HSE06": 0.477, "r²SCAN": 0.498, "TASK": 0.49, "LAK": 0.514}], "agreement": {"margin": 0.04, "all methods": {"on_each_member's_sign": {"agree": 2, "disagree": 0}, "on_each_pair's_order": {"agree": 0, "disagree": 0, "too_close_to_tell": 1}}, "r²SCAN against HSE06": {"on_each_member's_sign": {"agree": 2, "disagree": 0}, "on_each_pair's_order": {"agree": 0, "disagree": 0, "too_close_to_tell": 1}, "mean_difference": 0.022, "mean_absolute_difference_as_percent_of_the_mean_size": 4.5, "mean_absolute_difference_in_changes_between_members_as_percent_of_their_mean_size": null}, "TASK against HSE06": {"on_each_member's_sign": {"agree": 2, "disagree": 0}, "on_each_pair's_order": {"agree": 0, "disagree": 0, "too_close_to_tell": 1}, "mean_difference": 0.014, "mean_absolute_difference_as_percent_of_the_mean_size": 2.9, "mean_absolute_difference_in_changes_between_members_as_percent_of_their_mean_size": null}, "LAK against HSE06": {"on_each_member's_sign": {"agree": 2, "disagree": 0}, "on_each_pair's_order": {"agree": 0, "disagree": 0, "too_close_to_tell": 1}, "mean_difference": 0.0375, "mean_absolute_difference_as_percent_of_the_mean_size": 7.7, "mean_absolute_difference_in_changes_between_members_as_percent_of_their_mean_size": null}}}, {"quantity": "the holes' optical mass over that of the undoped host's rigid bands with as many, less one, in %", "methods_and_checks": ["Plane-wave PAW calculations in VASP 6.6.1 (our patched build) of ordered supercells with the undoped lattice, on r²SCAN's structures (with rVV10 in a layered host), with no spin–orbit coupling. Our own script unfolds their bands onto the host's. Between two shapes of cell, for 120 donors and acceptors in r²SCAN, the dopant's effect on the Fermi level differed by a median of 0.006 eV (2% of its depth), and for one in ten by over 0.04 eV (9%). Its effect on the mass differed by under 4% of the mass for nine in ten."], "members": [{"member": "C", "HSE06": 2.0, "r²SCAN": 3.0, "TASK": 3.0, "LAK": 3.0}, {"member": "Si", "HSE06": -3.0, "r²SCAN": -2.0, "TASK": -2.0, "LAK": -2.0}], "agreement": {"margin": 8.0, "all methods": {"on_each_member's_sign": {"agree": 0, "disagree": 0, "too_close_to_tell": 2}, "on_each_pair's_order": {"agree": 0, "disagree": 0, "too_close_to_tell": 1}}, "r²SCAN against HSE06": {"on_each_member's_sign": {"agree": 0, "disagree": 0, "too_close_to_tell": 2}, "on_each_pair's_order": {"agree": 0, "disagree": 0, "too_close_to_tell": 1}, "mean_difference": 1.0, "mean_absolute_difference_as_percent_of_the_mean_size": null, "mean_absolute_difference_in_changes_between_members_as_percent_of_their_mean_size": null}, "TASK against HSE06": {"on_each_member's_sign": {"agree": 0, "disagree": 0, "too_close_to_tell": 2}, "on_each_pair's_order": {"agree": 0, "disagree": 0, "too_close_to_tell": 1}, "mean_difference": 1.0, "mean_absolute_difference_as_percent_of_the_mean_size": null, "mean_absolute_difference_in_changes_between_members_as_percent_of_their_mean_size": null}, "LAK against HSE06": {"on_each_member's_sign": {"agree": 0, "disagree": 0, "too_close_to_tell": 2}, "on_each_pair's_order": {"agree": 0, "disagree": 0, "too_close_to_tell": 1}, "mean_difference": 1.0, "mean_absolute_difference_as_percent_of_the_mean_size": null, "mean_absolute_difference_in_changes_between_members_as_percent_of_their_mean_size": null}}}, {"quantity": "the lattice's mean linear strain over the dopants' density, in Å³", "methods_and_checks": [{"for": ["C", "O", "Si"], "about": "r²SCAN in VASP 6.6.1 (our patched build): the stress of an ordered supercell, relaxed at the undoped lattice, over the host's stiffness. Against measured lattices, for 17 dopants in Si, Ge, diamond, GaAs, GaSb and two oxides, the median error in the strain over the dopants' density was 0.25 Å³, or 9%, with every sign right, which passed our check. In those oxides, Nb's in SrTiO₃ was 1% too large, and Sn's in In₂O₃ 37% too small. It has no layered host."}, {"for": ["S", "Se", "Te"], "about": "r²SCAN in VASP 6.6.1 (our patched build): the stress of an ordered supercell, relaxed at the undoped lattice, over the host's stiffness. Against measured lattices, for 17 dopants in Si, Ge, diamond, GaAs, GaSb and two oxides, the median error in the strain over the dopants' density was 0.25 Å³, or 9%, with every sign right, which passed our check. In those oxides, Nb's in SrTiO₃ was 1% too large, and Sn's in In₂O₃ 37% too small. It has no layered host. "}], "members": [{"member": "C", "r²SCAN": -9.06}, {"member": "O", "note": "Another site or form lies close, and the other methods might prefer it. In HSE06, r²SCAN, TASK and LAK it has a moment. In HSE06, r²SCAN, TASK and LAK a band edge isn't well defined.", "r²SCAN": -3.49}, {"member": "Si", "r²SCAN": 0.08}, {"member": "S", "r²SCAN": -0.33}, {"member": "Se", "r²SCAN": 1.5}, {"member": "Te", "r²SCAN": 4.59}]}, {"quantity": "the scattering potential for holes, in eV Å³", "methods_and_checks": ["Plane-wave PAW calculations in VASP 6.6.1 (our patched build) of ordered supercells with the undoped lattice, on r²SCAN's structures (with rVV10 in a layered host), with no spin–orbit coupling. Our own script unfolds their bands onto the host's. The array folds host states near the valence edge onto each other, and the dopant's self-consistent potential mixes them. The scattering potential is the root-mean-square matrix element between those that first become nearly level, about 0.23 eV from the edge and 0.78 Å⁻¹ apart, times the cell's volume. Where a second band is nearly level at the same wavevector, the mean includes the element with it too, which may be zero by symmetry. In the Born approximation the rate of scattering between them goes as its square. It isn't a mobility, and says nothing of scattering between other states. It's left out where the dopant mixes them strongly with further levels. It hasn't been checked against measurements."], "members": [{"member": "C", "HSE06": 63.0, "r²SCAN": 55.0, "TASK": 55.0, "LAK": 53.0}, {"member": "Si", "HSE06": 100.0, "r²SCAN": 100.0, "TASK": 110.0, "LAK": 100.0}], "agreement": {"margin": 10.0, "all methods": {"on_each_member's_sign": {"agree": 2, "disagree": 0}, "on_each_pair's_order": {"agree": 1, "disagree": 0}}, "r²SCAN against HSE06": {"on_each_member's_sign": {"agree": 2, "disagree": 0}, "on_each_pair's_order": {"agree": 1, "disagree": 0}, "mean_difference": -4.0, "mean_absolute_difference_as_percent_of_the_mean_size": 4.9, "mean_absolute_difference_in_changes_between_members_as_percent_of_their_mean_size": 21.6}, "TASK against HSE06": {"on_each_member's_sign": {"agree": 2, "disagree": 0}, "on_each_pair's_order": {"agree": 1, "disagree": 0}, "mean_difference": 1.0, "mean_absolute_difference_as_percent_of_the_mean_size": 11.0, "mean_absolute_difference_in_changes_between_members_as_percent_of_their_mean_size": 48.6}, "LAK against HSE06": {"on_each_member's_sign": {"agree": 2, "disagree": 0}, "on_each_pair's_order": {"agree": 1, "disagree": 0}, "mean_difference": -5.0, "mean_absolute_difference_as_percent_of_the_mean_size": 6.1, "mean_absolute_difference_in_changes_between_members_as_percent_of_their_mean_size": 27.0}}}, {"quantity": "the Fermi level's depth into the conduction band, in eV", "methods_and_checks": ["Plane-wave PAW calculations in VASP 6.6.1 (our patched build) of ordered supercells with the undoped lattice, on r²SCAN's structures (with rVV10 in a layered host), with no spin–orbit coupling. Our own script unfolds their bands onto the host's. The rise of the absorption edge, or of the Fermi level over the valence edge, missed our check: for 10 donors in oxides and GaN, HSE06's was always above the measured one, by a median of 0.24 eV, or 82%, and the meta-GGAs' by 0.23 to 0.29 eV. It had the right order in 39 of the 41 pairs of one lab's samples that differ by over 0.05 eV. Between two shapes of cell, for 120 donors and acceptors in r²SCAN, the dopant's effect on the Fermi level differed by a median of 0.006 eV (2% of its depth), and for one in ten by over 0.04 eV (9%). Its effect on the mass differed by under 4% of the mass for nine in ten."], "members": [{"member": "S", "HSE06": 0.482, "r²SCAN": 0.521, "TASK": 0.548, "LAK": 0.467}, {"member": "Se", "HSE06": 0.494, "r²SCAN": 0.535, "TASK": 0.568, "LAK": 0.482}, {"member": "Te", "HSE06": 0.496, "r²SCAN": 0.539, "TASK": 0.576, "LAK": 0.487}], "agreement": {"margin": 0.03, "all methods": {"on_each_member's_sign": {"agree": 3, "disagree": 0}, "on_each_pair's_order": {"agree": 0, "disagree": 0, "too_close_to_tell": 3}}, "r²SCAN against HSE06": {"on_each_member's_sign": {"agree": 3, "disagree": 0}, "on_each_pair's_order": {"agree": 0, "disagree": 0, "too_close_to_tell": 3}, "mean_difference": 0.041, "mean_absolute_difference_as_percent_of_the_mean_size": 8.4, "mean_absolute_difference_in_changes_between_members_as_percent_of_their_mean_size": null}, "TASK against HSE06": {"on_each_member's_sign": {"agree": 3, "disagree": 0}, "on_each_pair's_order": {"agree": 0, "disagree": 0, "too_close_to_tell": 3}, "mean_difference": 0.0733, "mean_absolute_difference_as_percent_of_the_mean_size": 14.9, "mean_absolute_difference_in_changes_between_members_as_percent_of_their_mean_size": null}, "LAK against HSE06": {"on_each_member's_sign": {"agree": 3, "disagree": 0}, "on_each_pair's_order": {"agree": 0, "disagree": 0, "too_close_to_tell": 3}, "mean_difference": -0.012, "mean_absolute_difference_as_percent_of_the_mean_size": 2.4, "mean_absolute_difference_in_changes_between_members_as_percent_of_their_mean_size": null}}}, {"quantity": "the electrons' optical mass, in free electron masses", "methods_and_checks": ["Plane-wave PAW calculations in VASP 6.6.1 (our patched build) of ordered supercells with the undoped lattice, on r²SCAN's structures (with rVV10 in a layered host), with no spin–orbit coupling. Our own script unfolds their bands onto the host's. The masses missed our check against measured plasma energies: for 10 pairs of host and dopant, HSE06's median error was 32%, and the meta-GGAs' 19 to 34%. In HSE06, Mo in In₂O₃ got no mass, and counts as a miss. P in Ge was within 1%, Sn in In₂O₃ about 10% too light, C in GaAs 45% too heavy, and Nb in SrTiO₃ 65% too light. Two labs' masses for Al in ZnO themselves differ by a factor of 1.8. Between two shapes of cell, for 120 donors and acceptors in r²SCAN, the dopant's effect on the Fermi level differed by a median of 0.006 eV (2% of its depth), and for one in ten by over 0.04 eV (9%). Its effect on the mass differed by under 4% of the mass for nine in ten."], "members": [{"member": "S", "HSE06": 0.372, "r²SCAN": 0.384, "TASK": 0.399, "LAK": 0.407}, {"member": "Se", "HSE06": 0.363, "r²SCAN": 0.375, "TASK": 0.388, "LAK": 0.396}, {"member": "Te", "HSE06": 0.357, "r²SCAN": 0.369, "TASK": 0.381, "LAK": 0.389}], "agreement": {"margin": 0.03, "all methods": {"on_each_member's_sign": {"agree": 3, "disagree": 0}, "on_each_pair's_order": {"agree": 0, "disagree": 0, "too_close_to_tell": 3}}, "r²SCAN against HSE06": {"on_each_member's_sign": {"agree": 3, "disagree": 0}, "on_each_pair's_order": {"agree": 0, "disagree": 0, "too_close_to_tell": 3}, "mean_difference": 0.012, "mean_absolute_difference_as_percent_of_the_mean_size": 3.3, "mean_absolute_difference_in_changes_between_members_as_percent_of_their_mean_size": null}, "TASK against HSE06": {"on_each_member's_sign": {"agree": 3, "disagree": 0}, "on_each_pair's_order": {"agree": 0, "disagree": 0, "too_close_to_tell": 3}, "mean_difference": 0.0253, "mean_absolute_difference_as_percent_of_the_mean_size": 7.0, "mean_absolute_difference_in_changes_between_members_as_percent_of_their_mean_size": null}, "LAK against HSE06": {"on_each_member's_sign": {"agree": 3, "disagree": 0}, "on_each_pair's_order": {"agree": 0, "disagree": 0, "too_close_to_tell": 3}, "mean_difference": 0.0333, "mean_absolute_difference_as_percent_of_the_mean_size": 9.2, "mean_absolute_difference_in_changes_between_members_as_percent_of_their_mean_size": null}}}, {"quantity": "the electrons' optical mass over that of the undoped host's rigid bands with as many, less one, in %", "methods_and_checks": ["Plane-wave PAW calculations in VASP 6.6.1 (our patched build) of ordered supercells with the undoped lattice, on r²SCAN's structures (with rVV10 in a layered host), with no spin–orbit coupling. Our own script unfolds their bands onto the host's. Between two shapes of cell, for 120 donors and acceptors in r²SCAN, the dopant's effect on the Fermi level differed by a median of 0.006 eV (2% of its depth), and for one in ten by over 0.04 eV (9%). Its effect on the mass differed by under 4% of the mass for nine in ten."], "members": [{"member": "S", "HSE06": 5.0, "r²SCAN": 5.0, "TASK": 5.0, "LAK": 6.0}, {"member": "Se", "HSE06": 2.0, "r²SCAN": 3.0, "TASK": 2.0, "LAK": 3.0}, {"member": "Te", "HSE06": 1.0, "r²SCAN": 1.0, "TASK": 0.0, "LAK": 1.0}], "agreement": {"margin": 8.0, "all methods": {"on_each_member's_sign": {"agree": 0, "disagree": 0, "too_close_to_tell": 3}, "on_each_pair's_order": {"agree": 0, "disagree": 0, "too_close_to_tell": 3}}, "r²SCAN against HSE06": {"on_each_member's_sign": {"agree": 0, "disagree": 0, "too_close_to_tell": 3}, "on_each_pair's_order": {"agree": 0, "disagree": 0, "too_close_to_tell": 3}, "mean_difference": 0.333, "mean_absolute_difference_as_percent_of_the_mean_size": null, "mean_absolute_difference_in_changes_between_members_as_percent_of_their_mean_size": null}, "TASK against HSE06": {"on_each_member's_sign": {"agree": 0, "disagree": 0, "too_close_to_tell": 3}, "on_each_pair's_order": {"agree": 0, "disagree": 0, "too_close_to_tell": 3}, "mean_difference": -0.333, "mean_absolute_difference_as_percent_of_the_mean_size": null, "mean_absolute_difference_in_changes_between_members_as_percent_of_their_mean_size": null}, "LAK against HSE06": {"on_each_member's_sign": {"agree": 0, "disagree": 0, "too_close_to_tell": 3}, "on_each_pair's_order": {"agree": 0, "disagree": 0, "too_close_to_tell": 3}, "mean_difference": 0.667, "mean_absolute_difference_as_percent_of_the_mean_size": null, "mean_absolute_difference_in_changes_between_members_as_percent_of_their_mean_size": null}}}, {"quantity": "the rise of the vertical absorption edge with electrons, at the undoped lattice, in eV", "methods_and_checks": ["Plane-wave PAW calculations in VASP 6.6.1 (our patched build) of ordered supercells with the undoped lattice, on r²SCAN's structures (with rVV10 in a layered host), with no spin–orbit coupling. Our own script unfolds their bands onto the host's. None of these functionals has the carriers' dynamical screening, which narrows a real doped crystal's gap, and only the hybrid has part of their exchange. The rise of the absorption edge, or of the Fermi level over the valence edge, missed our check: for 10 donors in oxides and GaN, HSE06's was always above the measured one, by a median of 0.24 eV, or 82%, and the meta-GGAs' by 0.23 to 0.29 eV. It had the right order in 39 of the 41 pairs of one lab's samples that differ by over 0.05 eV."], "members": [{"member": "S", "HSE06": 0.42, "r²SCAN": 0.448, "LAK": 0.314}, {"member": "Se", "HSE06": 0.457, "r²SCAN": 0.486, "LAK": 0.357}, {"member": "Te", "HSE06": 0.476, "r²SCAN": 0.506, "LAK": 0.372}], "agreement": {"margin": 0.03, "all methods": {"on_each_member's_sign": {"agree": 3, "disagree": 0}, "on_each_pair's_order": {"agree": 2, "disagree": 0, "too_close_to_tell": 1}}, "r²SCAN against HSE06": {"on_each_member's_sign": {"agree": 3, "disagree": 0}, "on_each_pair's_order": {"agree": 2, "disagree": 0, "too_close_to_tell": 1}, "mean_difference": 0.029, "mean_absolute_difference_as_percent_of_the_mean_size": 6.4, "mean_absolute_difference_in_changes_between_members_as_percent_of_their_mean_size": 3.6}, "LAK against HSE06": {"on_each_member's_sign": {"agree": 3, "disagree": 0}, "on_each_pair's_order": {"agree": 2, "disagree": 0, "too_close_to_tell": 1}, "mean_difference": -0.103, "mean_absolute_difference_as_percent_of_the_mean_size": 22.9, "mean_absolute_difference_in_changes_between_members_as_percent_of_their_mean_size": 10.7}}}]}